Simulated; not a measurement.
{"formula": "Ti6Pd5Sn", "space_group": "Immm", "property": "electric field gradients and quadrupole couplings", "method": {"name": "r²SCAN", "program": "our DFT code", "known_error": "In our tests on 74 crystals, none a known magnet or with a U, 83 quadrupole couplings lay typically 10% from the measured ones, but small ones can be far off, and in four salts with nearly degenerate d orbitals Fe's Mössbauer splittings were mostly 1.6 to 3 times too large."}, "notes": ["The gradients are for atoms at rest. Vzz is the tensor's principal value of largest size. A coupling is the size of eQVzz/h, for the isotope's tabulated quadrupole moment Q (Stone, IAEA, INDC(NDS)-0833, 2021). A site's number counts its element's sites in the structure's order.", "Spin–orbit coupling is left out, which can move the gradients at and beside Sn. In our tests it moved some heavy elements' by next to nothing, and Bi's in Bi₂Se₃ by over half.", "The gradients are those of the magnetic state, whose order, uneven filling of the orbitals or slight distortion can give a site a gradient or an asymmetry that the structure's symmetry forbids. Where it makes a site's atoms differ, the largest is given. An NQR line leaves out the hyperfine field of that order, which would split it.", "The remaining notes are on the crystal's structure and ground state.", "r²SCAN can give a metal moments that are too large, or that the real one lacks, and can choose the wrong order."], "caution": "Some of these results are doubtful; see the notes after them.", "structure": {"cell": {"a": 4.012, "b": 7.98, "c": 12.032}, "sites": [["Ti", "4g", 0, 0.2322, 0], ["Ti", "8l", 0, 0.2598, 0.3303], ["Pd", "2b", 0, 0.5, 0.5], ["Pd", "4i", 0, 0, 0.1699], ["Pd", "4j", 0.5, 0, 0.3345], ["Sn", "2c", 0.5, 0.5, 0]], "relaxed_in": "r²SCAN", "starting_structure": "a calculated one from the Alexandria database"}, "values": {"sites": {"Ti1": {"Vzz_1e21_V_per_m2": -1.25, "asymmetry": 0.86, "Vzz_axis": "along c", "isotope": "49Ti", "quadrupole_coupling_size_MHz": 7.44, "highest_NQR_line_MHz": 1.47}, "Ti2": {"Vzz_1e21_V_per_m2": 0.82, "asymmetry": 0.13, "Vzz_axis": "at 25° to its shortest bond (to Pd)", "isotope": "49Ti", "quadrupole_coupling_size_MHz": 4.92, "highest_NQR_line_MHz": 1.05}, "Pd1": {"Vzz_1e21_V_per_m2": -3.94, "asymmetry": 0.41, "isotope": "105Pd", "quadrupole_coupling_size_MHz": 63.0, "highest_NQR_line_MHz": 18.3}, "Pd2": {"Vzz_1e21_V_per_m2": 1.82, "asymmetry": 0.64, "isotope": "105Pd", "quadrupole_coupling_size_MHz": 29.1, "highest_NQR_line_MHz": 8.17}, "Pd3": {"Vzz_1e21_V_per_m2": -4.58, "asymmetry": 0.1, "isotope": "105Pd", "quadrupole_coupling_size_MHz": 73.0, "highest_NQR_line_MHz": 21.9}, "Sn": {"Vzz_1e21_V_per_m2": -12.6, "asymmetry": 0.01}}}, "ground_state": {"method": "r²SCAN", "program": "our DFT code", "energy_above_hull_meV_per_atom": 36, "magnetic_order": "antiferromagnetic"}, "notes_on_the_results": {"notes": ["The gradient at Pd1, Pd2 and Pd3 is what is left of large parts that cancel. In our repeats of gradients over 0.3 × 10²¹ V/m² that passed our other checks, our DFT code's and VASP's sizes differed by over a quarter at 3 of 36 sites of Pd and 12 of 55 of Pt.", "At Pd1, Pd2, Pd3 and Sn, a coarser mesh of k-points may change the gradient by up to a quarter, or by 0.04 × 10²¹ V/m² where it is small.", "Where the asymmetry is near 1, Vzz's sign and axis say little."]}, "run_times": {"this_property": ["Our DFT code, r²SCAN single point with electric field gradients, 2 runs (24 atoms, spin-polarised): 57 s (216 k-points) and 88 s (480 k-points) on 16 vCPUs (AMD EPYC)."]}}